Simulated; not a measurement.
{"formula": "HfSi2O6", "space_group": "C2/c", "property": "infrared spectrum", "method": {"name": "r²SCAN, from the harmonic vibrations at Γ and the Born charges", "program": "dft", "known_error": "In our tests of r²SCAN on 200 measured infrared and Raman lines of 41 crystals, half of the frequencies were within 1.6% and nine in ten within 7%, soft ones worst, but no intensity was compared with a measurement."}, "notes": ["By symmetry, the optical modes are 13Ag + 14Bg, seen in Raman spectra alone; and 12Au + 12Bu, seen in infrared spectra alone.", "Only a few kinds of bond are examined in naming a mode's motion, so it may also stretch others.", "The lines are at their harmonic, transverse frequencies. Stability away from Γ wasn't calculated. Intensities are areas, averaged over directions and for a mole of the formula as it's written. A relative one has the largest as 100, and is null where symmetry forbids the line. Brackets give the direction of the field that is absorbed. Only the main shares of the kinetic energy are given.", "The values leave out spin–orbit coupling.", "The remaining notes are on the crystal's structure and ground state.", "The gap in r²SCAN is typically 20 to 30% too narrow, by our tests."], "caution": "Some of these results are doubtful; see the notes after them.", "structure": {"cell": {"a": 9.849, "b": 9.137, "c": 5.371, "beta": 109.33}, "sites": [["Hf", "4e", 0, 0.115, 0.25], ["Si", "8f", 0.2007, 0.4198, 0.2427], ["O", "8f", 0.1218, 0.0649, 0.6413], ["O", "8f", 0.1443, 0.2534, 0.212], ["O", "8f", 0.1441, 0.4996, 0.9589]], "relaxed_in": "r²SCAN", "starting_structure": "a calculated one from the Alexandria database"}, "values": {"infrared_active_lines": 24, "strongest_line_cm-1": 819, "its_intensity_km_per_mol": 1762, "total_intensity_km_per_mol": 8442, "highest_polar_longitudinal_frequency_cm-1": 1195, "lines": [{"frequency_cm-1": 95, "symmetry": "Bg", "relative_intensity": null, "raman_active": true, "kinetic_energy": "Hf 47%, O 29%, Si 24%"}, {"frequency_cm-1": 109, "symmetry": "Bu (⊥ b)", "relative_intensity": 0, "raman_active": false, "kinetic_energy": "O 73%"}, {"frequency_cm-1": 119, "symmetry": "Bg", "relative_intensity": null, "raman_active": true, "kinetic_energy": "O 45%, Hf 44%"}, {"frequency_cm-1": 120, "symmetry": "Ag", "relative_intensity": null, "raman_active": true, "kinetic_energy": "O 78%, Si 22%"}, {"frequency_cm-1": 138, "symmetry": "Ag", "relative_intensity": null, "raman_active": true, "kinetic_energy": "Hf 81%"}, {"frequency_cm-1": 160, "symmetry": "Au (∥ b)", "relative_intensity": 3, "raman_active": false, "kinetic_energy": "O 54%, Hf 27%, Si 18%"}, {"frequency_cm-1": 167, "symmetry": "Ag", "relative_intensity": null, "raman_active": true, "kinetic_energy": "O 72%, Si 24%"}, {"frequency_cm-1": 167, "symmetry": "Bg", "relative_intensity": null, "raman_active": true, "kinetic_energy": "Hf 87%"}, {"frequency_cm-1": 184, "symmetry": "Bu (⊥ b)", "relative_intensity": 3, "raman_active": false, "kinetic_energy": "O 68%, Hf 19%"}, {"frequency_cm-1": 208, "symmetry": "Bu (⊥ b)", "relative_intensity": 4, "raman_active": false, "kinetic_energy": "O 52%, Hf 30%, Si 18%"}, {"frequency_cm-1": 208, "symmetry": "Ag", "relative_intensity": null, "raman_active": true, "kinetic_energy": "O 66%, Si 29%"}, {"frequency_cm-1": 245, "symmetry": "Au (∥ b)", "relative_intensity": 0, "raman_active": false, "kinetic_energy": "O 92%"}, {"frequency_cm-1": 266, "symmetry": "Bg", "relative_intensity": null, "raman_active": true, "kinetic_energy": "O 92%"}, {"frequency_cm-1": 270, "symmetry": "Bu (⊥ b)", "relative_intensity": 18, "raman_active": false, "kinetic_energy": "O 84%"}, {"frequency_cm-1": 291, "symmetry": "Bg", "relative_intensity": null, "raman_active": true, "kinetic_energy": "O 85%"}, {"frequency_cm-1": 299, "symmetry": "Au (∥ b)", "relative_intensity": 0, "raman_active": false, "kinetic_energy": "O 87%"}, {"frequency_cm-1": 335, "symmetry": "Ag", "relative_intensity": null, "raman_active": true, "kinetic_energy": "O 91%"}, {"frequency_cm-1": 339, "symmetry": "Bg", "relative_intensity": null, "raman_active": true, "kinetic_energy": "O 86%"}, {"frequency_cm-1": 348, "symmetry": "Bg", "relative_intensity": null, "raman_active": true, "kinetic_energy": "O 96%"}, {"frequency_cm-1": 353, "symmetry": "Bu (⊥ b)", "relative_intensity": 3, "raman_active": false, "kinetic_energy": "O 88%"}, {"frequency_cm-1": 368, "symmetry": "Ag", "relative_intensity": null, "raman_active": true, "kinetic_energy": "O 86%"}, {"frequency_cm-1": 368, "symmetry": "Au (∥ b)", "relative_intensity": 20, "raman_active": false, "kinetic_energy": "O 86%"}, {"frequency_cm-1": 377, "symmetry": "Bu (⊥ b)", "relative_intensity": 0, "raman_active": false, "kinetic_energy": "O 74%, Si 23%"}, {"frequency_cm-1": 385, "symmetry": "Au (∥ b)", "relative_intensity": 6, "raman_active": false, "kinetic_energy": "O 79%, Si 20%"}, {"frequency_cm-1": 392, "symmetry": "Ag", "relative_intensity": null, "raman_active": true, "kinetic_energy": "O 79%, Si 21%"}, {"frequency_cm-1": 449, "symmetry": "Bg", "relative_intensity": null, "raman_active": true, "kinetic_energy": "O 51%, Si 43%"}, {"frequency_cm-1": 451, "symmetry": "Bu (⊥ b)", "relative_intensity": 58, "raman_active": false, "kinetic_energy": "O 78%, Si 18%"}, {"frequency_cm-1": 456, "symmetry": "Au (∥ b)", "relative_intensity": 1, "raman_active": false, "kinetic_energy": "O 66%, Si 32%"}, {"frequency_cm-1": 497, "symmetry": "Ag", "relative_intensity": null, "raman_active": true, "kinetic_energy": "O 83%, Si 17%"}, {"frequency_cm-1": 506, "symmetry": "Au (∥ b)", "relative_intensity": 3, "raman_active": false, "kinetic_energy": "O 69%, Si 29%"}, {"frequency_cm-1": 535, "symmetry": "Bg", "relative_intensity": null, "raman_active": true, "kinetic_energy": "O 88%"}, {"frequency_cm-1": 578, "symmetry": "Bu (⊥ b)", "relative_intensity": 2, "raman_active": false, "kinetic_energy": "O 64%, Si 28%"}, {"frequency_cm-1": 579, "symmetry": "Ag", "relative_intensity": null, "raman_active": true, "kinetic_energy": "O 61%, Si 35%"}, {"frequency_cm-1": 583, "symmetry": "Bg", "relative_intensity": null, "raman_active": true, "kinetic_energy": "O 69%, Si 27%"}, {"frequency_cm-1": 599, "symmetry": "Au (∥ b)", "relative_intensity": 23, "raman_active": false, "kinetic_energy": "O 87%"}, {"frequency_cm-1": 648, "symmetry": "Bu (⊥ b)", "relative_intensity": 22, "raman_active": false, "kinetic_energy": "O 51%, Si 48%"}, {"frequency_cm-1": 692, "symmetry": "Ag", "relative_intensity": null, "raman_active": true, "kinetic_energy": "O 59%, Si 41%"}, {"frequency_cm-1": 803, "symmetry": "Au (∥ b)", "relative_intensity": 0, "raman_active": false, "kinetic_energy": "Si 75%, O 25%", "motion": "stretches Si–O"}, {"frequency_cm-1": 806, "symmetry": "Bg", "relative_intensity": null, "raman_active": true, "kinetic_energy": "Si 76%, O 24%", "motion": "stretches Si–O"}, {"frequency_cm-1": 819, "symmetry": "Bu (⊥ b)", "relative_intensity": 100, "raman_active": false, "kinetic_energy": "O 62%, Si 37%", "motion": "stretches Si–O"}, {"frequency_cm-1": 819, "symmetry": "Au (∥ b)", "relative_intensity": 0, "raman_active": false, "kinetic_energy": "O 61%, Si 39%", "motion": "stretches Si–O"}, {"frequency_cm-1": 841, "symmetry": "Bg", "relative_intensity": null, "raman_active": true, "kinetic_energy": "O 67%, Si 33%", "motion": "stretches Si–O"}, {"frequency_cm-1": 899, "symmetry": "Ag", "relative_intensity": null, "raman_active": true, "kinetic_energy": "O 64%, Si 36%", "motion": "stretches Si–O"}, {"frequency_cm-1": 963, "symmetry": "Bg", "relative_intensity": null, "raman_active": true, "kinetic_energy": "O 72%, Si 28%", "motion": "stretches Si–O"}, {"frequency_cm-1": 1009, "symmetry": "Bu (⊥ b)", "relative_intensity": 20, "raman_active": false, "kinetic_energy": "O 72%, Si 28%", "motion": "stretches Si–O"}, {"frequency_cm-1": 1010, "symmetry": "Au (∥ b)", "relative_intensity": 88, "raman_active": false, "kinetic_energy": "O 76%, Si 24%", "motion": "stretches Si–O"}, {"frequency_cm-1": 1048, "symmetry": "Ag", "relative_intensity": null, "raman_active": true, "kinetic_energy": "O 77%, Si 23%", "motion": "stretches Si–O"}, {"frequency_cm-1": 1063, "symmetry": "Bu (⊥ b)", "relative_intensity": 79, "raman_active": false, "kinetic_energy": "O 74%, Si 26%", "motion": "stretches Si–O"}, {"frequency_cm-1": 1067, "symmetry": "Ag", "relative_intensity": null, "raman_active": true, "kinetic_energy": "O 74%, Si 26%", "motion": "stretches Si–O"}, {"frequency_cm-1": 1109, "symmetry": "Au (∥ b)", "relative_intensity": 22, "raman_active": false, "kinetic_energy": "O 89%", "motion": "stretches Si–O"}, {"frequency_cm-1": 1114, "symmetry": "Bg", "relative_intensity": null, "raman_active": true, "kinetic_energy": "O 88%", "motion": "stretches Si–O"}]}, "ground_state": {"method": "r²SCAN", "program": "dft", "energy_above_hull_meV_per_atom": 50, "magnetic_order": "none"}, "notes_on_the_results": {"notes": ["The second strongest line, at 1010 cm⁻¹, is 88% as strong as the strongest, so a small error could make them change places.", "The Born charges, as means over directions and each element's atoms, are 4.68 for Hf, 3.60 for Si and −1.98 for O. A line's dipole needn't follow from the mean Born charges, since their principal values run from 2.95 to 4.25 for Si and from −3.82 to −1.06 for O."]}, "run_times": {"this_property": ["r²SCAN DFPT Γ-point phonons, permittivity and Born charges with their ground state (18 atoms, 45 k-points, further k-points of its own for the field's response): 44 s on 16 vCPUs (AMD EPYC)."]}}